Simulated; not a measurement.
{"formula": "Nb2CrFe3", "space_group": "P6_3/mmc", "property": "magnetic moments under pressure", "method": {"name": "r²SCAN, from cells of slightly less and more volume with the shape and atoms relaxed, at 0 K", "program": "dft", "known_error": "In our tests of r²SCAN on three strongly magnetic metals, the net moment's fall with pressure was within 12% of the measured one in two of them, but three times too small in YFe₂, and in 29 crystals whose d ln m/d ln V was 1 or more, another meta-GGA found no magnetic order in half, and typically differed by a factor of two in the rest."}, "notes": ["The remaining notes are on the crystal's structure and ground state.", "r²SCAN puts the magnetic metals Cr, Fe and Co too low in energy beside many of their compounds, so one that has been made can seem unstable, most of all where that element is among its competing phases.", "A non-collinear magnetic order, of which none was calculated, may be lower.", "r²SCAN can give a metal moments that are too large, or that the real one lacks, and can choose the wrong order."], "caution": "The crystal's structure or ground state is in some doubt; see the notes after the results.", "structure": {"cell": {"a": 4.85, "c": 8.047}, "sites": [["Nb", "4f", "1/3", "2/3", 0.06], ["Cr", "2a", 0, 0, 0], ["Fe", "6h", 0.8312, 0.6624, 0.25]], "relaxed_in": "r²SCAN", "starting_structure": "a calculated one from the Alexandria database"}, "values": {"log_moment_slope_with_log_volume": 2.23, "hydrostatic_bulk_modulus_GPa": 172}, "ground_state": {"method": "r²SCAN", "program": "dft", "energy_above_hull_meV_per_atom": 46, "magnetic_order": "ferrimagnetic"}, "notes_on_the_results": {"notes": ["With 2% less and more volume (steps of 0.02 in ln V), and the shape and atoms relaxed, in the same magnetic order, the pressure changes by +3.61 and −3.27 GPa, which is a bulk modulus of 172 GPa. Each 1% of volume changes a by 0.32% and c by 0.37%.", "The integral of the spin density's size, which is 1.66 μB per atom, changes by −4.52% when squeezed and by +4.40% when stretched, so d ln m/d ln V is 2.23. The net moment changes by −0.058 and +0.035 μB per formula unit.", "The remaining notes are on the crystal's structure and ground state.", "In its magnetic order, a distortion shifts atoms by up to 0.03 Å, which is averaged out in the structure that is given."]}, "run_times": {"this_property": ["r²SCAN relaxation in a fixed cell, 5 runs (12 atoms, 600 k-points, spin-polarised): from 39 s (4 steps) to 66 s (3 steps) on 16 vCPUs, summing to 4.3 min."]}}